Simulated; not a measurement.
{"formula": "ScInO3", "space_group": "P6_3/mmc", "property": "orbital make-up of the electronic states", "method": {"name": "r²SCAN, with Löwdin's projections of the states", "program": "our DFT code", "known_error": "In our tests on 61 crystals, our DFT code and VASP agreed within 0.05 eV on a centre and 1 point on a share nine times in ten, but another choice of orbitals often changes a share by 10 to 60% of itself, and typically moves a centre by 0.1 eV, or by 0.3 for an early metal's d and 0.7 for a metal's p."}, "notes": ["Our DFT code projects the states on free atoms' orbitals, made orthogonal by Löwdin's method, and our own script averages over energy, so counts and shares are approximate.", "A shell's centre is the mean energy of the middle 80% of its filled states, over all its element's atoms, and its marks are the means around their 10% and 90% points. Its count includes its share of the bonds, so a formally empty shell has one too.", "What a shell has below the lowest energy that is counted, as in the 2s bands of N, O and F, is left out, so its count can be short.", "Energies are from the valence-band top, and states are counted down to −12 eV, or −17 for In 5s. A shell may have gaps between its marks, so its centre is a mean and needn't be a level. Weight in a distant band can pull a mark far out, and the centre too.", "The shares of the highest filled and the lowest empty state are means over any states that are degenerate with them. Those within 0.3 eV can differ, since a flatter band nearby can outweigh that state.", "The d shell of Sc is wide enough to take in part of the neighbours' states, so its weight in the filled states can be too high.", "These states are calculated without spin–orbit coupling, which would split In 5p.", "The remaining notes are on the crystal's structure and ground state.", "The gap in r²SCAN is typically 20 to 30% too narrow, by our tests."], "caution": "Some of these results are doubtful; see the notes after them.", "values": {"filled_shells": {"Sc 3d": {"electrons_per_atom": 1.2, "centre_eV": -2.59, "lower_mark_eV": -3.8, "upper_mark_eV": -0.9}, "In 5s": {"electrons_per_atom": 0.6, "centre_eV": -4.2, "lower_mark_eV": -4.7, "upper_mark_eV": -2.7}, "In 5p": {"electrons_per_atom": 0.7, "centre_eV": -2.57, "lower_mark_eV": -3.6, "upper_mark_eV": -1.1}, "O 2p": {"electrons_per_atom": 5.0, "centre_eV": -1.88, "lower_mark_eV": -3.7, "upper_mark_eV": -0.3}}, "shares_within_0.3_eV_of_the_valence_band_top_percent": {"O 2p": 95, "Sc 3d": 1, "the rest": 3}, "shares_within_0.3_eV_of_the_conduction_band_bottom_percent": {"In 5s": 37, "O 2p": 12, "Sc 3d": 2, "In 5p": 1, "the rest": 47}, "shares_of_the_highest_filled_state_percent": {"O 2p": 99, "the rest": 1}, "shares_of_the_lowest_empty_state_percent": {"In 5s": 38, "O 2p": 8, "Sc 3d": 2, "the rest": 51}}, "structure": {"cell": {"a": 3.434, "c": 12.532}, "sites": [["Sc", "2c", "1/3", "2/3", 0.25], ["In", "2a", 0, 0, 0], ["O", "2b", 0, 0, 0.25], ["O", "4f", "1/3", "2/3", 0.0814]], "relaxed_in": "r²SCAN", "starting_structure": "a calculated one from the Alexandria database"}, "ground_state": {"method": "r²SCAN", "program": "our DFT code", "energy_above_hull_meV_per_atom": 89, "magnetic_order": "none"}, "notes_on_the_results": {"notes": ["The rest of the states lies in shells that aren't named, such as most elements' outer s, or in no orbital, as between the atoms. At the conduction-band bottom it is so large that the named shells are a poor description. Most metals' empty p shells aren't projected on, so their neighbours' counts and shares take in part of that weight.", "The remaining notes are on the crystal's structure and ground state.", "Another structure of this formula, one from OQMD in space group R-3, lies 52 meV per atom below the crystal."]}, "run_times": {"this_property": ["Our DFT code, r²SCAN single point with density of states (10 atoms, 243 k-points, 1,805-point k-mesh for the density of states): 7 s on 16 vCPUs (AMD EPYC)."]}}